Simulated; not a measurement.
{"formula": "AcGaNpO6", "space_group": "P312", "property": "effective masses", "method": {"name": "r²SCAN without spin–orbit coupling or phonons, as the bare bands' conductivity masses, averaged over each edge's carriers at 300 K", "program": "The DFT code and BoltzTraP2 26.3.1"}, "notes": ["A carrier's mass is the harmonic mean over directions.", "The distance to the next band is the least at one k-point, among the states within 0.1 eV of the edge.", "A density-of-states mass is that of one band with both spins which would hold as many carriers.", "The moments are held in their order, which a real crystal may have lost at 300 K. Another order, even of nearly the same energy, can halve or double a heavy mass.", "Values are capped at 50 mₑ. A heavier mass is only rough, and the interpolation's noise can make it far too light.", "In reality an actinide's 5f bands are much changed by spin–orbit coupling and by correlation, which are left out, so the figures for any edge that is made of them are only a rough guide.", "Coordinates of k are in the reciprocal axes of the conventional cell.", "The remaining notes are on the crystal's structure and ground state.", "A partly filled 5f shell has several states in r²SCAN, and a calculation can end in one that is up to 0.1 eV per atom above the lowest, with another gap and another ranking of the magnetic orders.", "The ground state's moments on neptunium are the spins alone, without the orbital moments that spin–orbit coupling brings. The real moments on neptunium, and their order, may be quite different, or they may vanish.", "r²SCAN puts the filled 5f levels of neptunium too high and the empty ones too low, so the real gap may be much wider than r²SCAN's, as it was by 1.5 to 2 eV in our tests of three dioxides.", "With spin–orbit coupling a gap in r²SCAN is usually too narrow, so it needn't be nearer the real one than the gap without.", "r²SCAN can choose the wrong magnetic order, or give one to a crystal that really has none."], "caution": "Some of these results are doubtful; see the notes after them.", "values": {"electron_mass_mₑ": 7.5, "electron_masses_by_direction_mₑ": {"in the ab plane": 6.2, "along c": 13}, "electron_density_of_states_mass_mₑ": 9.8, "effective_density_of_conduction_states_at_300_K_per_cm3": 7.7e+20, "conduction_bottom_at": "near k = (0.12, 0.12, 0)", "distance_to_the_next_conduction_band_of_its_spin_eV": 0.07, "distance_to_the_conduction_bottom_of_the_other_spin_eV": 0.16, "hole_mass_mₑ": 44, "hole_masses_by_direction_mₑ": {"in the ab plane": "over 50", "along c": 17}, "hole_density_of_states_mass_mₑ": 21, "effective_density_of_valence_states_at_300_K_per_cm3": 2.4e+21, "valence_top_at": "Γ", "distance_to_the_next_valence_band_of_its_spin_eV": 0.58, "distance_to_the_valence_top_of_the_other_spin_eV": 0.47}, "structure": {"cell": {"a": 5.332, "c": 5.468}, "sites": [["Ga", "1a", 0, 0, 0], ["Ac", "1d", "1/3", "2/3", 0.5], ["Np", "1e", "2/3", "1/3", 0], ["O", "6l", 0.3244, 0.03, 0.2068]], "relaxed_in": "r²SCAN", "starting_structure": "a calculated one from the Alexandria database"}, "ground_state": {"method": "r²SCAN", "program": "dft", "energy_above_hull_meV_per_atom": 4, "magnetic_order": "ferromagnetic", "kind_of_order_is_decided_in_this_method": false}, "notes_on_the_results": {"notes": ["The valence band comes within 0.02 eV of its top at a point near k = (0.12, 0.12, 0) too.", "Holes, whose edge lies at Γ: 210 mₑ in the ab plane and 16.9 along c, with a harmonic mean of 43.5. Their band comes within 0.02 eV of that edge at a point near k = (0.12, 0.12, 0), where the gap counts as direct. Their density-of-states mass, that of one band with both spins which would hold as many carriers as all their valleys do, is 21.0 mₑ. At the edge's own wavevector, the next band of its spin lies 0.58 eV lower. Among the states within 0.1 eV of the edge, that vertical distance is no smaller. The other spin's edge lies about 0.47 eV lower.", "HSE06 puts a band edge in another valley, so the masses may differ from these.", "The gap of these bands, 2.03 eV, is well under HSE06's, 3.60, so their edges may be other states than the real ones, or have other shapes.", "The remaining notes are on the crystal's structure and ground state.", "The magnetic order is undecided, since the lowest states are too close to rank with confidence.", "The gap depends on the order: in r²SCAN and on the same k-points, another state, with opposed spins and no net moment, has a gap that is 0.05 eV wider."], "on_the_method": {"known_error": "We have no test on magnets or on bands as narrow as its electrons' and holes', whose masses depend strongly on the functional, and whose real carriers often hop as small polarons."}}, "run_times": {"this_property": ["r²SCAN single point with band energies, 4 runs (9 atoms, 392 k-points, spin-polarised): from 25 s (bands at 65 k-points) to 52 s (bands at 320 k-points) on 16 vCPUs (Intel Xeon), summing to 2.5 min.", "r²SCAN single point with band energies (9 atoms, 392 k-points, bands at 1 k-point, spin-polarised): 53 s on 4 vCPUs (Intel Xeon).", "BoltzTraP2, band interpolation and Boltzmann transport (9 atoms, 8 bands, 188 irreducible k-points): 4 s on 4 vCPUs (AMD EPYC).", "Together these used 44 vCPU-minutes."]}}